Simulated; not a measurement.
{"property": "adsorption energy", "adsorbate": "SiMe3(NEt2)", "adsorbate_name": "(diethylamino)trimethylsilane", "adsorbate_formula": "C7H19NSi", "surface": "Ru(0001), with a quarter layer of O in hcp hollows (2×2)", "series": ["Adsorption of trimethylsilyl compounds, Me3SiX, on Ru(0001), with a quarter layer of O in hcp hollows (2×2), changing the group X", "Adsorption of SiMe3(NEt2) on metals with adsorbed O, changing the metal, with its usual cover of O", "Adsorption of SiMe3(NEt2) on the metals, nitrides and oxides that meet in selective deposition, changing the surface", "Adsorption of SiMe3(NEt2) on Ru(0001), changing how the surface is ended"], "definition": "The energy of the slab with one adsorbate, less those of the relaxed clean slab and the free adsorbate, so that a negative one means binding. It has no zero-point, thermal or spin–orbit term.", "method": "Plane-wave PAW DFT, with a dipole correction and Gaussian smearing of 0.2 eV, extrapolated to none. r²SCAN+rVV10 relaxed the slabs at a cutoff of 570 eV with a shifted 2×2 mesh, and their energies are single points with a shifted 3×3 mesh. rev-vdW-DF2 and vdW-DF2 each relaxed the lowest structure and its references again, with no search of its own (so a looser form may be lower in it) and with the slab scaled to its own lattice, at 510 eV (570 for vdW-DF2). The free adsorbate is in a box, at Γ with 0.01 eV of smearing, relaxed from a conformer that the learned potential OrbMol chose. The DFT code's cutoffs are the middle of a smooth edge, and its single points have its search for lower electronic states. The slab's runs have no spin.", "slab": "The slab was cut from the bulk crystal, with 4 atomic layers. The lowest 2 are held at the bulk's places. Its cell has 64 Ru and 4 O, and one adsorbate on one side, which is 0.99 per nm².", "search": "The learned potential PET-MAD with D3 and another learned potential proposed poses from 240 starts and 48 further moves. DFT took a few steps in 10 trials, and went on to relax 4. The search was for the whole molecule, and didn't look for its reactions, whose products may lie much lower. Starts were put in contact, so a barrier may lie between the gas and a structure here.", "known_errors": "This sort of face wasn't checked against measurements. On others r²SCAN+rVV10 mostly bound small adsorbates too strongly, with mean errors of 23% for atoms, radicals and CO on bare metals, 31% for other molecules there and 41% on bare conducting compounds. Against the RPA on its own structures, on Cu, Ru, Mo and TiN, r²SCAN+rVV10 bound molecules more strongly by 0.42 eV on average (44%, in 38 cases), and atoms and radicals by 0.45 eV (12%, in 17). rev-vdW-DF2 did so by 21% and 13%. In 70 random cases, two searches that were at least as thorough as this one differed by over 0.05 eV in five (by up to 1.2 eV, or about 50%), and in a sixth only one of them found a minimum with the molecule whole. So a lower structure is missed in a few per cent or more. In 25 cases, 1.3 to 2 times the area moved the energy by 0.02 eV on average (1%), and 0.19 at most. On ten metallic faces two more held layers moved CO's and O's energies by 0.06 eV on average (2%), and by 0.13 at most.", "adsorption_energy_eV": {"r²SCAN+rVV10": -1.37, "rev-vdW-DF2": -1.07, "vdW-DF2": -0.8}, "agreement": "The 3 functionals agree on the sign. They span 0.57 eV, or 42% of r²SCAN+rVV10's value.", "log10_of_the_desorption_rate_per_s": {"about": "Only an estimate, which takes the binding energy for the barrier. Its prefactor of 1e16 per second is assumed, and could be off by two or three powers of ten. Each 0.1 eV of error in the energy is about another, and r²SCAN+rVV10 mostly binds too strongly, so the true rate is probably higher, and may lie outside the range. A reaction may come first.", "150 °C": {"r²SCAN+rVV10": 0, "range_over_the_functionals": [0, 6]}, "300 °C": {"r²SCAN+rVV10": 4, "range_over_the_functionals": [4, 9]}}, "in_r²SCAN+rVV10": {"geometry": {"about": "A bond here is a distance within 0.4 Å of the sum of two covalent radii, or 0.3 Å with H.", "binding": "2 of its H are each bonded to 1 Ru of the surface.", "bonds_to_the_surface": {"adsorbate H (which had bonds to 1 C) to surface Ru": {"ang": [2.03, 2.03], "bond_index_ICOBI": [0.06, 0.06]}}, "height_of_its_lowest_C_over_the_outermost_O_ang": 1.53, "its_most_changed_bonds_free_and_adsorbed_ang": {"C–H": [[1.093, 1.121], [1.091, 1.119], [1.096, 1.091], [1.098, 1.103]], "Si–C": [[1.868, 1.887], [1.872, 1.863], [1.877, 1.875]], "Si–N": [[1.728, 1.741]]}, "largest_move_in_the_slab_but_for_H_ang": {"Ru": 0.04}, "shortest_distance_to_its_periodic_images_ang": 3.68}, "parts_of_the_energy_eV": {"straining_the_slab": 0.03, "straining_the_adsorbate": 0.16, "between_its_periodic_images_without_the_slab": -0.02, "joining_the_two_in_those_shapes": -1.54}, "rVV10's_term_within_the_whole_eV": -0.82, "bader_charges_e": {"net_on_the_adsorbate's_atoms": 0.13, "at_its_closest_bonds_before_and_after": {"adsorbate H (which had bonds to 1 C)": [-0.01, -0.07], "surface Ru": [-0.01, 0.01]}}, "dipole_of_the_free_adsorbate_debye": 0.35, "work_function_clean_and_covered_eV": [5.29, 4.13], "d_band_centre_of_the_clean_site_from_the_fermi_level_eV": {"Ru": -1.64}, "other_relaxed_structures": [{"binding": "1 of its H is bonded to 1 Ru of the surface.", "closest_bonds": ["adsorbate H (which had bonds to 1 C) to surface Ru, 1.98 Å"], "energy_from_the_same_zero_eV": -1.32}], "structure": {"about": "In Å, from the slab's nearest atom, with z along the outward normal.", "cell_ang": [[10.788, 0.0, 0.0], [-5.394, 9.343, 0.0], [0.0, 0.0, 28.0]], "adsorbate": ["Si -2.25 -3.37 4.09", "C -1.94 -4.35 5.65", "H -1.75 -3.70 6.50", "H -1.08 -5.02 5.55", "H -2.81 -4.97 5.89", "C -3.75 -2.29 4.29", "H -3.67 -1.63 5.17", "H -3.92 -1.67 3.41", "H -4.62 -2.92 4.44", "C -2.60 -4.65 2.74", "H -1.69 -5.18 2.46", "H -3.03 -4.02 1.91", "H -3.36 -5.37 3.04", "C 0.03 -0.17 2.94", "C -0.81 -0.99 3.92", "N -0.86 -2.42 3.65", "C 0.44 -3.09 3.59", "C 1.33 -2.90 4.80", "H 0.04 0.88 3.22", "H 1.05 -0.53 2.85", "H -0.49 -0.24 1.96", "H -0.42 -0.78 4.93", "H -1.84 -0.60 3.90", "H 0.26 -4.16 3.42", "H 0.99 -2.76 2.69", "H 1.63 -1.86 4.93", "H 0.83 -3.22 5.72", "H 2.24 -3.49 4.68"], "nearest_atoms_of_the_slab": ["Ru 0.00 0.00 0.00", "Ru -2.69 -4.67 0.02", "O 0.01 -6.22 1.22", "O -2.70 -1.55 1.20", "O 2.71 -1.55 1.21", "Ru 1.29 -2.39 0.06", "Ru -4.13 -2.36 0.06", "O -5.38 -6.23 1.21", "Ru -2.71 0.10 0.06", "Ru -1.26 -2.38 0.08", "Ru 0.02 -4.58 0.06", "Ru -1.42 -7.06 0.07", "Ru -5.40 -4.58 0.07", "Ru 2.71 0.09 0.07", "Ru -1.42 2.30 0.07", "Ru -3.96 -7.05 0.07", "Ru 2.70 -4.67 -0.03"]}}, "as_the_other_functionals_relaxed_it": {"rev-vdW-DF2": {"lattice_longer_by_percent": 0.5, "binding": "1 of its H is bonded to 1 Ru of the surface.", "bond_from_its_H_to_Ru_ang": 2.04}, "vdW-DF2": {"lattice_longer_by_percent": 3.6, "binding": "Its H is near enough to the surface's Ru for a long or partial bond.", "distance_from_its_H_to_Ru_ang": 2.33}}, "orbital_levels_from_the_vacuum_eV": {"about": "An empty level within 1.2 eV of the vacuum is left out.", "r²SCAN+rVV10": {"free_adsorbate": {"highest_filled": -4.85}}}, "runs_below": "They are those on the slab with its adsorbate, and any that ran out of memory. The references' had like inputs, and are left out with their warnings. The first steps were stopped after six on purpose, which the DFT code can call a failure.", "run_times": ["relaxations with a learned potential, and not DFT (96 atoms): 46 s on one shared H100.", "search for poses with the learned potential PET-MAD-S 1.6.0 and D3 (96 atoms): 1,361 s on 16 vCPUs (AMD EPYC).", "r²SCAN+rVV10 first steps from several poses in the DFT code, 3 runs (96 atoms): 627 to 1,130 s each on 8 vCPUs (AMD EPYC, Intel Xeon).", "r²SCAN+rVV10 relaxation, 4 runs (96 atoms): 78 to 737 s each on 8 vCPUs (AMD EPYC).", "r²SCAN+rVV10 single point, 4 runs (96 atoms): 389 to 816 s each on 8 vCPUs (AMD EPYC).", "rev-vdW-DF2 relaxation (96 atoms): 309 s on 8 vCPUs (AMD EPYC).", "rev-vdW-DF2 single point (96 atoms): 123 s on 8 vCPUs (AMD EPYC).", "vdW-DF2 relaxation (96 atoms): 682 s on 8 vCPUs (AMD EPYC).", "vdW-DF2 single point (96 atoms): 136 s on 8 vCPUs (AMD EPYC)."]}